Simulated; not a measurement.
{"step": "CH3C(CH2)NCCH3* → CH3CNC(CH2)CH2* + H*", "face": "θ-CuAl₂(101)", "about": "Part of a network of reactions for the thermal atomic layer deposition of CuAl2 on itself. The slab was cut from the crystal at rev-vdW-DF2's lattice (a = 6.044, c = 4.870 Å), and is 6.3 Å thick, with its lowest 42% of atoms held and Al and Cu outermost. In rev-vdW-DF2 its surface energy is 20% above that of the lowest face that was tried, (001), at chemical potentials midway between those of the film's equilibria with its two neighbouring solids. In rev-vdW-DF2's tests of this slab with Cl, CO and an adatom, a finer k-mesh than the energies' moved an energy of adsorption by up to 0.03 eV (2.5%), a wider cell (where the site was the same) by 0.01 eV (1.1%), and more held layers by 0.11 eV (10.4%), where the percentages are of those energies' mean size. By rev-vdW-DF2's static energies this ending would take up more Al even at the film's Al-poor limit, so a lone fragment here binds to a face that would probably be partly covered. The film is taken to be this form of the crystal, though it may grow in another, or be amorphous.", "method": "Plane-wave PAW DFT in our DFT code. rev-vdW-DF2 made the structures and vibrations, from starts that learned potentials proposed, and r²SCAN+rVV10, optB88-vdW and RPBE are single points on those structures. optB88-vdW is close kin to rev-vdW-DF2, so their agreement shows little, and RPBE has no dispersion, so it binds large fragments too weakly. A star marks what is adsorbed. Each fragment is alone in its cell on a clean face, where a film that grows is crowded and rough. Energies are electronic, with no zero-point energy unless they say so. The slab is Al48Cu24, with its lowest 30 atoms held, in a cell of 1.41 nm² by 22.5 Å, with a dipole correction. Its k-mesh is 2×2 shifted for structures and 3×3 shifted for energies, which are extrapolated from a Gaussian smearing of 0.2 eV. Each energy had a search for lower electronic states. rev-vdW-DF2's also tested for a magnet, and the other methods have spin only where it found one. Wavenumbers are with the slab held still, so by the reduced mass the stretch of a bond to one of its atoms is too low, by up to about half where that atom is much the lighter. Reactants and products are each at their lowest found, and apart, from runs that aren't among those timed here. Atoms count as bonded within 1.22 times the sum of their covalent radii plus 0.1 Å, and hollows of different stacking aren't told apart.", "search": "The learned potential PET-MAD began 18 scans and 40 guesses with the bonds half made, and refined the lowest, which it also tried at 24 other places. Another learned potential climbed from 32 copies of the lowest tops. DFT tried 3 of the lowest paths, and a lower one may exist. Moves between sites and conformers are taken to be faster than the step. One calculator jumped between all these structures, which is the likely cause of any warning on its trajectory's energy.", "known_errors": ["Against 15 barriers of small molecules on Ru, Rh, Ir and NiAl, derived from measurements (three are those of functionals that match molecular beams, one of them RPBE), the mean absolute error was 0.41 eV (46% of the mean size) in rev-vdW-DF2, 0.50 (55%) in r²SCAN+rVV10, 0.35 (39%) in optB88-vdW and 0.16 (18%) in RPBE. On average rev-vdW-DF2 put the 7 from the gas 0.56 eV (77%) too low, the 5 splittings on the surface 0.29 eV (31%) too low and the 3 recombinations 0.28 eV (22%) too high. In rev-vdW-DF2, 29 differences between them of over 0.2 eV (0.87 on average) were 58% off, and 86% had the right sign. So rev-vdW-DF2 missed our pass mark (0.2 eV and 25%, with differences under 50% off and 85% right in sign). RPBE met it. Trends between faces are barely tested. No measured case had a halogen, a precursor or a large ligand, or was on Mo or a silicide.", "A random 162 steps were searched again on PET-MAD alone, about three times as hard and from another seed. In rev-vdW-DF2 its top was over 0.1 eV lower (about 14% of a typical barrier) in 24, and that much higher in 11. Only 10 of the lower ones were converged saddles that lead to the products, and those were at most 0.5 eV lower.", "As a test of the program alone, VASP made r²SCAN+rVV10 single points on the same structures for 1099 steps of smaller fragments without spin. Its barriers differed from our DFT code's by a mean 0.004 eV (0.6% of their mean size), and by at most 0.03."], "outcome": "The top is a saddle that was converged on DFT's forces, with a negative curvature along its mode. DFT relaxations from its two sides gave the structures before and after it. Those could stop at 0.05 eV/Å, so either may be a shelf and no true minimum.", "top_above_the_reactants_eV": {"rev-vdW-DF2": 1.02, "r²SCAN+rVV10": 1.04, "optB88-vdW": 1.05, "RPBE": 1.1, "range": "0.08 eV, 8% of their mean size (0.03 eV without RPBE)"}, "reaction_energy_eV": {"rev-vdW-DF2": 0.2, "r²SCAN+rVV10": 0.05, "optB88-vdW": 0.17, "RPBE": 0.21, "range": "0.16 eV, 102% of their mean size (0.15 eV without RPBE)", "signs": "agree"}, "rates": {"about": "By transition-state theory, at kT/h over the highest in free energy of the top and the two sides, with no tunnelling, diffusion or count of equivalent paths. Where two fragments meet, a constant is per site, and is to be multiplied by both coverages. The adsorbate's atoms vibrate harmonically on a rigid slab, with imaginary modes and those under 50 cm⁻¹ raised to that, which understates the entropy of what is loosely bound.", "°C": [200, 300, 400], "forward": {"rev-vdW-DF2_zero_point_change_to_the_top_eV": -0.2, "rev-vdW-DF2_prefactor_over_the_top_at_300_°C_per_s": "1.0e+13", "log10_rate_constant_per_s": {"rev-vdW-DF2": [4.2, 5.8, 7.0], "r²SCAN+rVV10": [4.0, 5.6, 6.8], "optB88-vdW": [3.9, 5.5, 6.7], "RPBE": [3.4, 5.1, 6.4], "range": [0.8, 0.7, 0.6], "range_without_RPBE": [0.3, 0.3, 0.3]}}, "backward": {"rev-vdW-DF2_zero_point_change_to_the_top_eV": -0.06, "rev-vdW-DF2_prefactor_over_the_top_at_300_°C_per_s": "3.6e+12", "log10_rate_constant_per_s": {"rev-vdW-DF2": [4.4, 5.8, 6.9], "r²SCAN+rVV10": [2.6, 4.4, 5.6], "optB88-vdW": [3.7, 5.3, 6.4], "RPBE": [3.6, 5.2, 6.4], "range": [1.8, 1.4, 1.3], "range_without_RPBE": [1.8, 1.4, 1.3]}}}, "in_rev-vdW-DF2": {"apart": {"CH3C(CH2)NCCH3*": "C to 1 Al; N to 1 Al; C to 1 Al and 1 Cu", "CH3CNC(CH2)CH2*": "C to 1 Al; N to 1 Al and 1 Cu; C to 1 Al and 1 Cu", "H*": "H to 1 Al and 1 Cu"}, "along_the_path": {"before": {"eV_against_the_top_on_the_structures_mesh": -0.81, "parting_C5–H8_Å": 1.1, "bonded": "C to 1 Al; N to 1 Al; C to 1 Al and 1 Cu"}, "top": {"eV_against_the_top_on_the_structures_mesh": 0.0, "parting_C5–H8_Å": 1.62, "bonded": "C to 1 Al; H to 1 Cu; N to 1 Al; C to 1 Al and 1 Cu"}, "after": {"eV_against_the_top_on_the_structures_mesh": -0.65, "parting_C5–H8_Å": 3.08, "bonded": "C to 1 Al; H to 1 Al and 1 Cu; N to 1 Al and 1 Cu; C to 1 Al and 1 Cu"}}, "at_the_top": {"bonds_to_the_slab_Å": {"C1–Al(s)": [2.07], "H8–Cu(s)": [1.73], "N9–Al(s)": [2.0], "C10–Al(s)": [2.02], "C10–Cu(s)": [2.14]}, "own_bonds_Å": {"C1–C4": 1.47, "C4–C5": 1.4, "C4–N9": 1.42, "N9–C10": 1.37, "C10–C11": 1.51}, "bader_charge_e": -1.89, "bader_charges_e": {"C1": -0.55, "C4": 0.31, "C5": -0.07, "N9": -1.34, "C10": -0.25, "C11": 0.02}, "work_function_eV": {"clean": 4.6, "with_it": 4.05}, "d_band_centre_of_the_bonded_atoms_when_clean_eV": -3.3, "largest_move_of_a_slab_atom_Å": 0.24, "wavenumbers_cm-1": "1076i 97 118 131 147 186 215 249 274 344 370 425 478 551 622 632 657 747 807 915 943 969 977 1016 1029 1076 1095 1230 1252 1336 1351 1403 1414 1426 1475 2914 2968 2976 3013 3027 3044 3133", "structure_Å": "C1 0.00 0.00 1.89; H2 -0.49 -0.95 2.14; H3 -0.40 0.79 2.54; C4 1.46 -0.05 1.88; C5 2.26 1.02 2.30; H6 1.80 1.78 2.94; H7 3.33 0.85 2.46; H8 2.59 2.02 1.07; N9 2.09 -1.05 1.10; C10 1.86 -2.40 1.25; C11 1.39 -2.92 2.59; H12 0.50 -2.42 2.99; H13 2.21 -2.78 3.32; H14 1.18 -4.00 2.53; Al(s) -0.68 0.34 -0.04; Cu(s) 3.69 1.92 -0.26; Al(s) 2.76 -0.40 -0.66; Cu(s) 0.55 -2.13 -0.42; Al(s) 2.52 -3.74 -0.11"}}, "run_times": ["a search for a fragment's poses with the learned potential PET-MAD (86 atoms): 1,021 s on 16 vCPUs (Intel Xeon).", "a search for a step's saddles with the learned potential PET-MAD (86 atoms): 645 s on 16 vCPUs (Intel Xeon).", "rev-vdW-DF2 search for a saddle and its ends in our DFT code, with the learned potential PET-MAD choosing the steps, 2 runs (86 atoms): 408 to 706 s each on 16 vCPUs (AMD EPYC, Intel Xeon).", "rev-vdW-DF2 relaxation of a slab in our DFT code (72 atoms): 53 s on 16 vCPUs (Intel Xeon).", "rev-vdW-DF2 single point on a slab in our DFT code, with a search for lower electronic states, 3 runs (72 to 86 atoms): 18 to 297 s each on 16 vCPUs (AMD EPYC, Intel Xeon).", "r²SCAN+rVV10 single point on a slab in our DFT code, with a search for lower electronic states, 2 runs (72 to 86 atoms): 149 to 152 s each on 16 vCPUs (AMD EPYC, Intel Xeon).", "optB88-vdW single point on a slab in our DFT code, with a search for lower electronic states, 2 runs (72 to 86 atoms): 28 to 43 s each on 16 vCPUs (AMD EPYC).", "RPBE single point on a slab in our DFT code, with a search for lower electronic states, 2 runs (72 to 86 atoms): 21 to 48 s each on 16 vCPUs (AMD EPYC, Intel Xeon).", "searches for saddles and their ends with a learned potential, and not DFT (86 atoms): 17 s on one shared H100.", "rev-vdW-DF2 force constants of an adsorbate by finite differences in our DFT code, 3 runs (86 atoms): 459 to 1,242 s each on 16 vCPUs (Intel Xeon)."]}